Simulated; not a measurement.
{"formula": "BaPt3In4", "space_group": "R-3m", "property": "Bader charges", "method": {"name": "r²SCAN, with Bader's analysis of the density", "program": "our DFT code", "known_error": "In our tests on over 100 crystals, our DFT code's and VASP's mean charges of an element differed by 0.01 e in the median, and by about 0.3 e at most, in perchlorates, where our DFT code's match a calculation with all the electrons."}, "notes": ["Sites are numbered by element in the order of the structure's list, and are given only where an element's atoms differ by 0.05 e or more.", "A Bader charge is not an oxidation state: in a salt it's usually smaller, and in an alloy it also counts how the atoms share the space.", "Our own script averages the atoms' charges, and gives any maximum of the density on a bond between two like atoms of a non-metal or metalloid to those atoms.", "Electrons between the atoms, as in an electride, count as an atom's unless the density has a maximum there.", "The values leave out spin–orbit coupling."], "structure": {"cell": {"a": 4.558, "c": 33.604}, "sites": [["Ba", "3a", 0, 0, 0], ["Pt", "3b", 0, 0, 0.5], ["Pt", "6c", 0, 0, 0.2712], ["In", "6c", 0, 0, 0.1909], ["In", "6c", 0, 0, 0.4161]], "relaxed_in": "r²SCAN", "starting_structure": "a calculated one from the Alexandria database"}, "values": {"mean_charges_e": {"Ba": 1.31, "Pt": -1.3, "In": 0.65}, "charges_of_unlike_sites_e": {"Pt1": -1.36, "Pt2": -1.28, "In1": 0.7, "In2": 0.61}, "mean_basin_volumes_Å3": {"Ba": 27.2, "Pt": 30.0, "In": 21.1}}, "ground_state": {"method": "r²SCAN", "program": "our DFT code", "energy_above_hull_meV_per_atom": 104, "magnetic_order": "none"}, "notes_on_the_results": {"notes": ["The remaining notes are on the crystal's structure and ground state.", "Another structure of this formula, one built by analogy with a form of BaAu₃In₄, in space group P4/mmm, lies 83 meV per atom below the crystal."]}, "run_times": {"this_property": ["Our DFT code, r²SCAN single point with Bader charges (8 atoms, 578 k-points): 48 s on 4 vCPUs (Intel Xeon)."]}}